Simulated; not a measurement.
{"formula": "Ca3SnTe4", "space_group": "P4/mmm", "property": "dielectric response", "method": {"name": "r²SCAN perturbation theory for the field, and r²SCAN+rVV10 finite displacements for the vibrations, at 0 K", "program": "dft", "known_error": "In our tests against measurements, in r²SCAN, electronic permittivities of main-group and closed-shell compounds were typically 4% too high (65 crystals)."}, "notes": ["In our tests on crystals that have gaps under 1.5 eV and no Pb or Bi, the electronic permittivity was up to 40% off.", "The indices and the reflectance, at normal incidence, hold well below the gap and above the vibrations, and the polarisability is by Clausius and Mossotti's relation. A single permittivity is a mean over directions, and the single index and the reflectance follow from the mean electronic permittivity. The principal indices are listed lowest first, and the birefringence is their spread.", "Tensors have x along a and y in the plane of a and b, and a Born tensor is that of the atom at its site's listed position, with a row for each direction of the field. An element's sites are numbered in the structure's order.", "The listed frequencies are harmonic, at Γ and transverse, with each degenerate set given once. Stability away from Γ wasn't calculated.", "The values leave out spin–orbit coupling.", "The remaining notes are on the crystal's structure and ground state.", "Without spin–orbit coupling, a narrow gap in r²SCAN+rVV10 of a compound of Sb, Te, Hg or Tl can be too wide as well as too narrow.", "With spin–orbit coupling a gap in r²SCAN+rVV10 is usually too narrow, so it needn't be nearer the real one than the gap without."], "caution": "Some of these results are doubtful; see the notes after them.", "values": {"static_permittivity": null, "electronic_permittivity": 12.2, "ionic_permittivity": null, "refractive_index": 3.5, "principal_refractive_indices": [2.78, 3.807, 3.807], "birefringence": 1.027, "reflectance_below_the_gap": 0.308, "electronic_polarisability_Å3_per_formula_unit": 48.3, "static_permittivity_tensor": null, "electronic_permittivity_tensor": [[14.5, 0, 0], [0, 14.5, 0], [0, 0, 7.73]], "born_charges_e": [{"site": "Ca1", "mean": 2.59, "tensor": [[2.41, 0, 0], [0, 2.41, 0], [0, 0, 2.97]]}, {"site": "Ca2", "mean": 2.18, "tensor": [[2.17, 0, 0], [0, 2.17, 0], [0, 0, 2.2]]}, {"site": "Sn", "mean": 6.01, "tensor": [[7.12, 0, 0], [0, 7.12, 0], [0, 0, 3.78]]}, {"site": "Te1", "mean": -2.5, "tensor": [[-2.33, 0, 0], [0, -2.33, 0], [0, 0, -2.85]]}, {"site": "Te2", "mean": -5.21, "tensor": [[-6.91, 0, 0], [0, -6.91, 0], [0, 0, -1.82]]}, {"site": "Te3", "mean": -2.62, "tensor": [[-2.31, 0, 0], [0, -2.31, 0], [0, 0, -3.24]]}], "infrared_active_frequencies_cm-1": [12, 37, 54, 69, 82, 114, 165, 166, 168, 171], "permittivity_that_each_adds": null, "other_optical_frequencies_cm-1": [42, 104, 167, 178], "highest_polar_longitudinal_frequency_cm-1": 210}, "structure": {"cell": {"a": 4.486, "c": 12.738}, "sites": [["Ca", "1a", 0, 0, 0], ["Ca", "2h", 0.5, 0.5, 0.2498], ["Sn", "1b", 0, 0, 0.5], ["Te", "1c", 0.5, 0.5, 0], ["Te", "1d", 0.5, 0.5, 0.5], ["Te", "2g", 0, 0, 0.2499]], "relaxed_in": "r²SCAN+rVV10", "starting_structure": "a calculated one, made by putting other elements into a structure from the Materials Project or the Crystallography Open Database and relaxing it with the learned potential PET-OMat"}, "ground_state": {"method": "r²SCAN+rVV10", "program": "dft", "energy_above_hull_meV_per_atom": 12, "magnetic_order": "none"}, "notes_on_the_results": {"notes": ["The least direct gap is only 0.80 eV in r²SCAN+rVV10, whose gaps are usually too narrow, so the electronic permittivity and the figures that grow with it may be too large. In our tests r²SCAN's ε∞ was 7% above measurement in GaAs, but 29% in Cu₂O, whose band edge has d states.", "The static permittivity is too unsure to count as a result. A polar vibration, at 12 cm⁻¹, is too near zero to tell whether the crystal would distort, since for such a vibration a real frequency under 20 cm⁻¹ can't be told from an imaginary one. As calculated, the static permittivity would be 1048 in the plane of a and b and 19.9 along c, with a mean of 705. The polar vibrations' mean frequency, weighted by what each adds and taken over inverse squares, is only roughly 12 cm⁻¹.", "The lowest optical vibration's kinetic energy is 67% Sn and 32% Te, and the highest one's 95% Ca.", "The structure's symmetry forbids piezoelectricity."]}, "run_times": {"this_property": ["r²SCAN+rVV10 finite-difference Γ-point phonons with their ground state, 2 runs (8 atoms): 89 s (144 k-points) and 3.9 min (588 k-points) on 16 vCPUs (Intel Xeon).", "r²SCAN DFPT permittivity and Born charges with their ground state (8 atoms, 144 k-points, 400-point k-mesh for the density and further k-points of its own for the field's response): 49 s on 16 vCPUs (AMD EPYC).", "Together these used 1.7 vCPU-hours."]}}